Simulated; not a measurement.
{"formula": "Cd2ZnSe3", "space_group": "Imm2", "property": "point defect", "of": {"defect": "N on Se's site", "site": ["Se", "2b", 0, 0.5, 0.7237]}, "method": {"name": "HSE06 supercell at one k-point, with the atoms held where r²SCAN+rVV10 left them after a search in PBEsol, and corrected for its size", "program": "VASP 6.6.1, with our DFT code for the band gap and the permittivities, and pydefect 0.10.1 for the correction", "known_error": "Only two deep acceptors' levels were checked, which were 0.06 and 0.13 eV deeper than measured; it binds localised holes less deeply than our study in r²SCAN, by up to 2 eV in the widest gaps."}, "notes": ["Charges from +3 to −1 were calculated, in a supercell of 48 atoms whose images lie 10.3 Å apart. There, at one mean-value k-point, away from Γ, VASP relaxed 18 defect structures with PBEsol, and then, with r²SCAN+rVV10, the best at each charge that the defect held. A relaxation stops, often at its first step in the second functional, once it is predicted to gain under 4 meV more in the first or 8 meV in the second, and that gain is counted. One that runs out of steps may have up to 50 meV left. The size correction (after Kumagai and Oba) uses a static permittivity of 9.7 to 9.9 by axis. Of two sites it is on the one that is lowest at a charge of −1, by 0.03 eV in PBEsol. Its other charges were started only there, and on another site its levels may differ.", "Only the nearest neighbours are listed, so longer bonds may be left out.", "A shallow level's depth isn't the hybrid's own, since the model takes its mass and permittivity from the study in r²SCAN.", "The remaining notes are on the crystal's structure and ground state.", "The gap in r²SCAN+rVV10 is typically 20 to 30% too narrow, by our tests."], "values": {"host_band_gap_eV": 1.71, "stable_charges": [0, -1], "further_charges_may_be_stable": true, "transition_levels": [{"charges": "0/-1", "above_valence_band_eV": 0.06, "below_conduction_band_eV": 1.65, "kind": "shallow acceptor"}]}, "structure": {"cell": {"a": 4.179, "b": 12.61, "c": 5.976}, "sites": [["Cd", "4d", 0, 0.3367, 0], ["Zn", "2a", 0, 0, 0.0014], ["Se", "2b", 0, 0.5, 0.7237], ["Se", "4d", 0, 0.1586, 0.7676]], "relaxed_in": "r²SCAN+rVV10", "starting_structure": "a calculated one from the Alexandria database"}, "ground_state": {"method": "r²SCAN+rVV10", "program": "our DFT code", "energy_above_hull_meV_per_atom": 8, "magnetic_order": "none"}, "notes_on_the_results": {"notes": ["VASP then ran HSE06 on two of the defect's structures and on the perfect cell, with the atoms held. Those are the states that were stable in r²SCAN or might become so, and the hybrid hasn't tested any other charge. The valence-band top is the perfect cell's highest level, moved by r²SCAN's step from its k-point to the true top, and the gap of 1.7 eV is HSE06's by our DFT code.", "As the Fermi level rises through the gap, the defect's charge goes from 0 to −1. (0/−1) is shallow: no deeper state of its hole was found, and a hydrogen-like model with a calculated band mass of 0.39 free-electron masses binds it by roughly 0.055 eV. No positive state was found to be stable in the gap (but no starting structure put a second hole into the first one's distortion).", "Counting from the valence-band top, the study from r²SCAN+rVV10's energies, in the same gap, has (0/−1) at 0.11 eV. That study's energy at a charge of 0 isn't plain r²SCAN's, whose self-interaction tends to spread a carrier. The trapped hole's energy is taken from its orbital, as calculated in the same structure without that carrier.", "At a charge of −1, it has 2 Zn at 1.95 Å and 2 Cd at 2.20 Å, where Se had 2 Zn at 2.48 Å and 2 Cd at 2.64 Å."]}, "run_times": {"this_property": ["Our DFT code, r²SCAN single point, 2 runs (6 atoms): 7 s (64 k-points) and 7 s (243 k-points) on 4 vCPUs.", "Our DFT code, r²SCAN single point with band energies (6 atoms, 64 k-points, bands at 78 k-points): 6 s on 16 vCPUs (AMD EPYC).", "Our DFT code, r²SCAN single point with band energies, 2 runs (6 atoms, bands at 4 k-points): 8 s (64 k-points) and 11 s (135 k-points) on 4 vCPUs.", "Our DFT code, HSE06 single point (6 atoms, 135 k-points): 52 s on 16 vCPUs (AMD EPYC).", "Our DFT code, r²SCAN DFPT Γ-point phonons, permittivity and Born charges with their ground state (6 atoms, 144 k-points, 576-point k-mesh for the density and further k-points of its own for the field's response): 87 s on 16 vCPUs (AMD EPYC).", "pydefect, finite-size charge corrections, 29 runs: 2 to 4 s each on 4 vCPUs, summing to 73 s.", "Its runs, timed or not, include those on the perfect crystal, and the semilocal search for the defect's structures."]}}